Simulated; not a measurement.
{"formula": "BaAu6Si2", "space_group": "P4/mmm", "property": "optical response and colour of a metal", "method": {"name": "r²SCAN", "program": "dft", "known_error": "In our tests on 21 metals, its reflectance near 633 nm missed the measured one by 4 percentage points in the median, but by 19 to 28 in copper, TiN and AuAl₂, and in an earlier test by 38 in VN."}, "notes": ["The spectrum is that of independent particles, without local fields or spin–orbit coupling. The free electrons' damping isn't calculated, but taken as 0.1 eV. The transitions between bands are smeared by 0.1 eV, and their lifetimes, which would smooth peaks and dips, are left out.", "A reflectance is a flat surface's at normal incidence, and the colour is that of its mirror reflection in daylight. They and ε are means over polarisations. The film is free-standing and has that mean ε, and the sunlight is AM1.5G. The sphere is far smaller than the wavelength, and a value for a range is a mean over photon energy. The dip is the lowest clear local minimum from 390 to 750 nm, and its place is only rough.", "r²SCAN puts the filled d bands of Au too high, so any transitions from them begin too low, in a true metal by some tenths of an eV.", "The lowest plasmon is taken as the first energy at which ε₁ rises through zero with an ε₂ under 2, or under 5 if that zero is sharp. The strongest peak of energy loss can lie far higher. Over 8 eV ε₁ often grazes zero, so the plasmon can be many eV wide, and another zero could have counted. Its energy hasn't been tested against measurement."], "structure": {"cell": {"a": 4.628, "c": 8.292}, "sites": [["Ba", "1a", 0, 0, 0], ["Au", "1b", 0, 0, 0.5], ["Au", "1d", 0.5, 0.5, 0.5], ["Au", "4i", 0, 0.5, 0.2889], ["Si", "2h", 0.5, 0.5, 0.1585]], "relaxed_in": "r²SCAN", "starting_structure": "a guess, made by putting other elements into a known structure and scaling its cell"}, "values": {"unscreened_plasma_energy_of_free_electrons_eV": 4.91, "least_unscreened_plasma_energy_over_polarisations_eV": 4.2, "polarisation_of_plasmon_and_onset": "across c", "lowest_plasmon_eV": 11.38, "interband_onset_eV": null, "reflectance_percent": {"450 nm": 62, "550 nm": 58, "633 nm": 57, "650 nm": 58}, "permittivity_at_633_nm": {"ε1": -3.4, "ε2": 19}, "dip_in_reflectance": {"wavelength_nm": 600, "reflectance_percent": 56}, "interband_ε2": {"0.5 eV": 35, "0.75 eV": 27, "1 eV": 41, "1.25 eV": 36, "1.5 eV": 26, "2 eV": 19, "3 eV": 10, "5 eV": 5.1}, "plasmonic_quality_−ε1/ε2_at_633_nm": 0.17, "colour_CIELAB": {"L*": 81, "a*": -2, "b*": -3, "C*": 3}, "sunlight_absorbed_by_an_opaque_piece_percent": 37, "daylight_through_a_10_nm_film_percent": 22, "width_of_hyperbolic_range_eV": 0.0, "absorption_of_a_small_sphere_in_water_um2_per_um3": {"400 to 700 nm": 17, "700 to 1350 nm": 5.0}, "mean_interband_ε2_from_800_to_2500_nm": 33}, "ground_state": {"method": "r²SCAN", "program": "dft", "energy_above_hull_meV_per_atom": 93, "magnetic_order": "none"}, "notes_on_the_results": {"notes": ["The free electrons' plasma energy is 4.91 eV (5.2 across c and 4.2 along c). The plasmon is given for light polarised across c, where the crystal conducts best. That polarisation's ε₁ first rises through zero at 2.08 eV, but with an ε₂ of 19 that is too damped to count as a plasmon. The lowest zero that is sharp, or has little loss, is the plasmon at 11.38 eV.", "Up to 8 eV, the mean ε₂ of the transitions between bands has a local peak of 40 at 1.1 eV. For light polarised across c, the ε₂ of the transitions between bands is already over 1 at 0.3 eV, the lowest energy that is looked at, so no onset is given. A clear window, in which it stays under 1 just above the plasmon, is looked for only where the plasmon lies under 5 eV.", "At 633 nm, depending on the polarisation, it reflects 54% across c and 63% along c, a contrast of 9 points.", "The absorption of a small sphere of it in water has no strong, clear peak between 0.5 and 5 eV, but rises to 80 μm² per μm³ by 5 eV. The sphere's plasmon needs ε₁ near −3.5 and a small ε₂.", "From 6.66 eV to 8 eV, the highest that is looked at, ε₁ is negative for one polarisation and positive for another, and that is the widest of several such stretches. But to count as hyperbolic it has to be larger in size than ε₂ in both, and no such range is 0.05 eV wide. Within that stretch it comes nearest at 7.62 eV, where ε is −0.37 + 4.0i across c and 0.44 + 4.7i along c."]}, "run_times": {"this_property": ["r²SCAN single point with independent-particle optics (9 atoms, 384 k-points, 192-point k-mesh for the optics, 126 bands, k·p interpolation between the k-points): 2.3 min on 4 vCPUs (Intel Xeon)."]}}